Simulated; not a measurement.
{"formula": "C5H9NO2", "space_group": "P2_12_12_1", "property": "band gap", "method": {"name": "HSE06, without phonons or spin–orbit coupling, but for the values that name the coupling", "program": "dft", "known_error": "In our tests on crystals of molecules or rare-gas atoms, HSE06's gap was 2 to 4.6 eV narrower than our G₀W₀'s and 3.8 narrower than one measured band gap, though 0.3 above one edge of absorption."}, "notes": ["HSE06's band edges were sought on its k-mesh, at points where the ground state's bands lie at or near their edges, and where its own levels pointed to a narrower gap. So a place that symmetry doesn't fix is usually taken from those bands, and is only rough.", "Coordinates of k are in the reciprocal axes of the conventional cell."], "structure": {"cell": {"a": 5.252, "b": 8.796, "c": 11.253}, "sites": [["C", "4a", 0.1225, 0.014, 0.2799], ["C", "4a", 0.1449, 0.5582, 0.983], ["C", "4a", 0.1584, 0.5473, 0.1943], ["C", "4a", 0.2055, 0.5849, 0.5146], ["C", "4a", 0.1857, 0.6591, 0.0915], ["H", "4a", -0.0063, 0.0756, 1.0123], ["H", "4a", 0.0564, 0.0313, 0.5294], ["H", "4a", 0.0524, 0.7531, 0.0997], ["H", "4a", 0.0196, 0.5976, 0.6784], ["H", "4a", 0.1213, 0.2948, 0.5931], ["H", "4a", 0.2012, 0.3093, 0.1779], ["H", "4a", 0.2171, 0.3105, 0.9778], ["H", "4a", 0.2437, 0.4116, 0.7731], ["H", "4a", 0.2121, 0.6105, 0.901], ["O", "4a", 0.2072, 0.8867, 0.313], ["O", "4a", 0.2511, 0.8824, 0.7315], ["N", "4a", 0.2105, 0.592, 0.6486]], "relaxed_in": "r²SCAN+rVV10", "starting_structure": "a measured one from the Crystallography Open Database"}, "values": {"band_gap_eV": 6.82, "gap_type": "indirect", "valence_top_at": "near k = (0.21, 0.01, 0.12)", "conduction_bottom_at": "zone-boundary point k = (0.5, 0, 0.5)", "least_direct_gap_eV": 6.87, "least_direct_gap_at": "near k = (0.27, 0.04, 0.22)", "band_gap_with_spin_orbit_eV": 6.81}, "ground_state": {"method": "r²SCAN+rVV10", "program": "dft", "energy_above_hull_meV_per_atom": 113, "band_gap_eV": 5.48, "magnetic_order": "none"}, "notes_on_the_results": {"notes": ["The gap with spin–orbit coupling is HSE06's, less the 0.01 eV that the coupling takes from the gap in r²SCAN on this structure."]}, "run_times": {"this_property": ["HSE06 single point with band energies (68 atoms, 18 k-points, bands at 8 k-points): 66 s on 16 vCPUs (AMD EPYC).", "r²SCAN single point, 2 runs (68 atoms): 11 s (24 k-points) and 21 s (90 k-points) on 16 vCPUs (AMD EPYC).", "r²SCAN single point with band energies, 2 runs (68 atoms, 24 k-points): 23 s (bands at 36 k-points) and 31 s (bands at 60 k-points) on 16 vCPUs (AMD EPYC).", "r²SCAN+SOC single point with band energies (68 atoms, 24 k-points, with a search for the band edges over many further k-points): 2.3 min on 16 vCPUs (AMD EPYC).", "Together these used 77 vCPU-minutes.", "Of these, the runs added for a study of the band edges with spin–orbit coupling (methods run: r²SCAN, r²SCAN+SOC) used 59 vCPU-minutes.", "A calculation may also rest on runs that weren't added for it."]}}